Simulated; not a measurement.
{"formula": "LaRh3Si2", "space_group": "P6/mmm", "property": "Bader charges", "method": {"name": "r²SCAN, with Bader's analysis of the density", "program": "our DFT code", "known_error": "In our tests on over 100 crystals, our DFT code's and VASP's mean charges of an element differed by 0.01 e in the median, and by about 0.3 e at most, in perchlorates, where our DFT code's match a calculation with all the electrons."}, "notes": ["A Bader charge is not an oxidation state: in a salt it's usually smaller, and in an alloy it also counts how the atoms share the space.", "Our own script averages the atoms' charges, and gives any maximum of the density on a bond between two like atoms of a non-metal or metalloid to those atoms.", "Electrons between the atoms, as in an electride, count as an atom's unless the density has a maximum there.", "The remaining notes are on the crystal's structure and ground state.", "A real form can lie above another if it is made at high pressure or temperature. DFT can also misrank two forms, as r²SCAN puts rutile above anatase, and hcp Co above bcc."], "caution": "The crystal's structure or ground state is in some doubt; see the notes after the results.", "values": {"mean_charges_e": {"La": 1.62, "Rh": -0.88, "Si": 0.51}, "mean_basin_volumes_Å3": {"La": 20.2, "Rh": 18.5, "Si": 12.0}}, "structure": {"cell": {"a": 5.625, "c": 3.635}, "sites": [["La", "1a", 0, 0, 0], ["Rh", "3g", 0.5, 0, 0.5], ["Si", "2c", "1/3", "2/3", 0]], "relaxed_in": "r²SCAN", "starting_structure": "a calculated one from the Materials Project"}, "ground_state": {"method": "r²SCAN", "program": "our DFT code", "energy_above_hull_meV_per_atom": 44, "magnetic_order": "none"}, "notes_on_the_results": {"notes": ["The remaining notes are on the crystal's structure and ground state.", "The crystal lies 44 meV per atom above another structure of this formula, one from the Materials Project in space group Imma."]}, "run_times": {"this_property": ["Our DFT code, r²SCAN single point with Bader charges (6 atoms, 1,134 k-points): 17 s on 4 vCPUs (AMD EPYC)."]}}